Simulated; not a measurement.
{"formula": "Tl2InAt3", "space_group": "Immm", "property": "band gap", "method": {"name": "HSE06, without phonons or spin–orbit coupling, but for the values that name the coupling", "program": "dft", "known_error": "In our tests on ten halides of Tl or Pb, HSE06 without spin–orbit coupling missed the measured gap by 0.3 eV on average, either way."}, "notes": ["The change that spin–orbit coupling makes to the gap is from HSE06 made self-consistent with it.", "In our tests on five halides of Tl or Pb, HSE06's gap with the coupling was 0.4 to 1.0 eV narrower than the measured one.", "Coordinates of k are in the reciprocal axes of the conventional cell.", "The remaining notes are on the crystal's structure and ground state.", "Nearly all the compounds of At from which the hull is built are copies of like elements' compounds, so a missing competing phase is likelier than usual.", "Spin–orbit coupling, left out unless a result names it, is strong in At. In our r²SCAN tests it raised four astatides' formation energies by 0.2 eV per At atom, lowered KAtF₄'s by as much, and narrowed the astatides' gaps by up to 0.9 eV.", "The ground state's two gaps alone don't show whether spin–orbit coupling has inverted the bands."], "caution": "Some of these results are doubtful; see the notes after them.", "values": {"band_gap_eV": 1.56, "gap_type": "direct", "valence_top_at": "zone-boundary point k = (0.5, 0.5, 0)", "conduction_bottom_at": "zone-boundary point k = (0.5, 0.5, 0)", "least_direct_gap_eV": 1.56, "band_gap_with_spin_orbit_eV": 1.07, "least_direct_gap_with_spin_orbit_eV": 1.07}, "structure": {"cell": {"a": 4.974, "b": 7.031, "c": 14.908}, "sites": [["Tl", "4i", 0, 0, 0.3323], ["In", "2a", 0, 0, 0], ["At", "2d", 0.5, 0, 0.5], ["At", "4j", 0.5, 0, 0.1646]], "relaxed_in": "r²SCAN+rVV10", "starting_structure": "a guess, made by putting other elements into another crystal's structure, with its cell estimated from like compounds, by learned potentials and a fit to DFT's volumes"}, "ground_state": {"method": "r²SCAN+rVV10", "program": "dft", "energy_above_hull_meV_per_atom": 29, "band_gap_eV": 1.3, "band_gap_with_spin_orbit_eV": 0.87, "magnetic_order": "none"}, "notes_on_the_results": {"notes": ["The conduction bands are as low at the zone-boundary point k = (0, 0.5, 0.5), to within 0.01 eV.", "In so narrow a gap the coupling may have inverted the bands, which this calculation doesn't check."]}, "run_times": {"this_property": ["HSE06 single point with band energies, 3 runs (6 atoms): from 24 s (36 k-points, bands at 4 k-points) to 44 s (72 k-points, bands at 2 k-points) on 16 vCPUs (Intel Xeon), summing to 93 s.", "HSE06+SOC single point with band energies (6 atoms, 36 k-points, bands at 2 k-points): 13 min on 16 vCPUs (Intel Xeon).", "Together these used 3.9 vCPU-hours."]}}